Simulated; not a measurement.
{"formula": "Ir3Se8", "space_group": "R-3", "property": "dilute substitutional solute", "of": {"solute": "Hf"}, "method": {"name": "r²SCAN supercell, relaxed in a fixed cell and corrected for its strain", "program": "dft", "known_error": "In pure non-magnetic metals, plain r²SCAN missed 22 measured heats of solution by 0.13 eV on average and up to 0.5, 32 changes of volume by 0.6 Å³ and up to 3.8, with transition metals' the worst, and 18 bindings with a vacancy by 0.07 eV and up to 0.2, and all three heats at saturation were 0.3 to 0.7 eV too high; no compound was checked."}, "notes": ["One atom of Hf took the place of one of Ir or Se in a supercell of 77 atoms that repeats every 10.4 Å, and the atoms were relaxed in the fixed cell. Each of three unlike sites was calculated.", "An element's sites are numbered in the order in which the structure lists them.", "The values leave out spin–orbit coupling."], "values": {"replaces": "Ir", "heat_of_solution_from_its_element_eV": -2.7, "chemical_potential_of_the_replaced_atom_for_that_heat_from_its_element_eV": -1.3, "heat_of_solution_at_saturation_eV": 1.96, "change_of_volume_Å3_per_solute_atom": 11.7}, "structure": {"cell": {"a": 8.519, "c": 10.394}, "sites": [["Ir", "9d", 0.5, 0, 0.5], ["Se", "6c", 0, 0, 0.1264], ["Se", "18f", 0.0101, 0.2571, 0.3733]], "relaxed_in": "r²SCAN", "starting_structure": "a calculated one from the Materials Project"}, "ground_state": {"method": "r²SCAN", "program": "dft", "energy_above_hull_meV_per_atom": 0, "magnetic_order": "none"}, "notes_on_the_results": {"notes": ["Its heat of solution on Ir is −2.70 eV, counted from hcp Hf (space group P6_3/mmc), so dissolving it gives off heat. That is for the growth of the host that favours the solute most, with a chemical potential, counted from the element at 0 K, of −1.30 eV for Ir, in equilibrium with elemental Se. The heat would be −1.38 eV on Se1 and −1.03 eV on Se2, in the growth that favours each. So those differences needn't be site preferences. The Hf prefers the site of Ir to that of Se1 by 1.39 eV where the host is grown poorest in Ir, and the site of Ir to that of Se1 by 1.12 eV where it is poorest in Se. At saturation the heat on Ir is 1.96 eV, with chemical potentials, counted from the elements at 0 K, of −4.66 eV for Hf and −1.30 eV for Ir, in equilibrium with elemental Se and solid HfSe₂ from the Materials Project. The higher the heat at saturation, the less dissolves.", "With the Hf on Ir, relaxing moves the nearest atoms: 6 Se by 0.10 Å outwards on average. The Hf stays on the site, and as nearest neighbours has 6 Se at 2.55 to 2.66 Å. By the cell's stress and the host's bulk modulus, each atom of Hf would swell the crystal by 11.7 Å³, or 59% of a mean atom's volume. For the fixed cell's strain, 0.02 eV has been taken off its energy there. This state has no moments, and no run started with one on the solute.", "On Se1 the Hf would change the volume by +8.8 Å³, and has 1 Se at 2.55 Å and 3 Ir at 2.56 Å. On Se2 it would change the volume by +0.1 Å³, ends 0.60 Å off the site, and has 2 Ir at 2.65 to 2.72 Å and 4 Se at 2.67 to 3.08 Å.", "No site between the atoms was calculated. Each cell was relaxed again after the Hf had been pushed 0.3 Å off its place, so that no symmetry could hold it. That gained no more than 0.02 eV. A lower form may still have been missed. Zero-point motion and the entropy of vibrations are left out."]}, "run_times": {"this_property": ["Choice of a supercell: 2 s on 16 vCPUs (Intel Xeon).", "r²SCAN single point, 10 runs: from 10 s (11 atoms, 784 k-points) to 12 min (77 atoms, 112 k-points) on 16 vCPUs, summing to 42 min.", "r²SCAN relaxation in a fixed cell, 9 runs (77 atoms, 3×3×3 k-mesh): from 1.9 min (6 steps) to 8.9 min (11 steps) on 16 vCPUs, summing to 48 min.", "Together these used 24 vCPU-hours.", "Its runs, timed or not, include those on the perfect crystal, but not any shared ones behind its elements' energies and its competing phases."]}}